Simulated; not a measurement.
{"formula": "C8H2O4Br4", "space_group": "C2/m", "property": "band gap", "method": {"name": "HSE06, without phonons or spin–orbit coupling, but for the values that name the coupling", "program": "dft", "known_error": "In our tests on crystals of molecules or rare-gas atoms, HSE06's gap was 2 to 4.6 eV narrower than our G₀W₀'s and 3.8 narrower than one measured band gap, though 0.3 above one edge of absorption."}, "notes": ["Coordinates of k are in the reciprocal axes of the conventional cell."], "caution": "The crystal's structure or ground state is in some doubt; see the notes after the results.", "structure": {"cell": {"a": 8.073, "b": 11.233, "c": 6.554, "beta": 100.17}, "sites": [["C", "4i", 0.1306, 0, 0.1692], ["C", "4i", 0.2904, 0, 0.3258], ["C", "8j", 0.0643, 0.1077, 0.0863], ["H", "4i", 0.3925, 0, 0.6076], ["O", "4i", 0.275, 0, 0.5212], ["O", "4i", 0.4237, 0, 0.2617], ["Br", "8j", 0.1464, 0.2493, 0.2198]], "relaxed_in": "r²SCAN+rVV10", "starting_structure": "a measured one from the Crystallography Open Database"}, "values": {"band_gap_eV": 4.4, "gap_type": "indirect", "valence_top_at": "zone-boundary point k = (0, 1, 0)", "conduction_bottom_at": "zone-boundary point k = (0.5, 0.5, −0.5)", "least_direct_gap_eV": 4.54, "least_direct_gap_at": "Γ", "band_gap_with_spin_orbit_eV": 4.39}, "ground_state": {"method": "r²SCAN+rVV10", "program": "dft", "energy_above_hull_meV_per_atom": 213, "band_gap_eV": 3.64, "magnetic_order": "none"}, "notes_on_the_results": {"notes": ["The gap with spin–orbit coupling is HSE06's, less the 0.01 eV that the coupling takes from the gap in r²SCAN on this structure.", "The remaining notes are on the crystal's structure and ground state.", "The crystal's relaxation moved far from the starting structure.", "Its cell's b ends 9% longer than in the measured structure from which it began, which is beyond the usual error."]}, "run_times": {"this_property": ["HSE06 single point with band energies (18 atoms, 3×3×3 k-mesh, bands at 6 k-points): 13 s on 16 vCPUs (AMD EPYC).", "r²SCAN single point (18 atoms, 36 k-points): 7 s on 4 vCPUs (AMD EPYC).", "r²SCAN single point (18 atoms, 144 k-points): 9 s on 16 vCPUs (AMD EPYC).", "r²SCAN single point with band energies, 2 runs (18 atoms, 36 k-points): 7 s (bands at 57 k-points) and 8 s (bands at 91 k-points) on 16 vCPUs (AMD EPYC).", "r²SCAN single point with band energies (18 atoms, 36 k-points, bands at 15 k-points): 10 s on 4 vCPUs (AMD EPYC).", "r²SCAN+SOC single point with band energies (18 atoms, 36 k-points, with a search for the band edges over many further k-points): 13 s on 16 vCPUs (AMD EPYC).", "Together these used 14 vCPU-minutes.", "Of these, the runs added for a study of the band edges with spin–orbit coupling (methods run: r²SCAN, r²SCAN+SOC) used 11 vCPU-minutes.", "A calculation may also rest on runs that weren't added for it."]}}